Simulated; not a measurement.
{"formula": "Ba2ZrTcO6", "space_group": "Fm-3m", "property": "relaxed structure and formation energy", "method": {"name": "r²SCAN", "program": "dft", "known_error": "On oxides and halides in our tests, it missed measured formation enthalpies by 0.07 eV per atom and volumes by 1% on average. Its competing phases and elements may have used any of our builds. Put on one zero, their energies agreed within 0.13 meV per atom in nine of ten, but about one magnetic run in fifty ended in another state."}, "notes": ["A learned potential took the relaxation's first steps, and DFT finished it. No distortion of lower symmetry was looked for, except any that an order of spins or orbitals brings, so the crystal may be unstable against one.", "The hull is built from a list of measured and predicted phases of these elements, in the same method. Most of those were relaxed by a learned potential and then loosely by DFT, which in a few left the potential's cell as it was.", "In our tests the cohesive energies of 22 transition metals missed by 0.4 eV per atom on average, and a compound carries its elements' errors in proportion.", "The density takes Tc's mass number as 98.", "The formation energy is relative to bcc Ba, ω-Zr (lower in r²SCAN than its usual form), hcp Tc and O₂ molecules.", "Our list of phases has no other structure of this formula, so none was compared.", "Technetium has no stable isotope, so this crystal is radioactive.", "Its gap is called direct or indirect in the zone of the magnetic cell, which is twice as large as the crystal's primitive cell and folds its bands.", "r²SCAN can choose the wrong magnetic order, or give one to a crystal that really has none."], "caution": "Some of these results are doubtful; see the notes after them.", "values": {"formation_energy_eV_per_atom": -3.017, "energy_above_hull_meV_per_atom": 0, "cohesive_energy_eV_per_atom": 6.32, "band_gap_eV": 0.95, "gap_is_direct": false, "least_direct_gap_eV": 1.3, "density_g_per_cm3": 6.65, "volume_Å3_per_atom": 13.97, "magnetic_order": "antiferromagnetic", "kind_of_order_is_decided_in_this_method": true, "net_moment_μB_per_formula_unit": 0.0, "dimensions_of_bonding": 3, "is_polar": false, "nearest_neighbours_Å": {"Tc–O": 2.02, "Zr–O": 2.1, "Ba–O": 2.91}, "neighbours": {"Ba": "12 O at 2.91 Å [BaO₁₂ cuboctahedron]", "Zr": "6 O at 2.10 Å [ZrO₆ octahedron]", "Tc": "6 O at 2.02 Å [TcO₆ octahedron]", "O": "1 Tc at 2.02 Å, 1 Zr at 2.10 Å (Tc–O–Zr 180°) and 4 Ba at 2.91 Å"}, "shortest_distances_of_other_pairs_Å": {"Ba–Zr": 3.57, "Ba–Tc": 3.57}, "lowest_mixture_of_other_formulas": [{"formula": "BaTcO3", "space_group": "P6_3/mmc", "share_of_atoms": 0.5, "formation_energy_eV_per_atom": -2.416, "structure_is_from": "the Materials Project"}, {"formula": "BaZrO3", "space_group": "Pm-3m", "share_of_atoms": 0.5, "formation_energy_eV_per_atom": -3.596, "structure_is_from": "the Materials Project"}], "energy_above_that_mixture_meV_per_atom": -11}, "structure": {"cell": {"a": 8.237}, "sites": [["Ba", "8c", 0.25, 0.25, 0.25], ["Zr", "4a", 0, 0, 0], ["Tc", "4b", 0.5, 0.5, 0.5], ["O", "24e", 0.2545, 0, 0]], "relaxed_in": "r²SCAN", "before_relaxation": {"source": "a calculated one from the Alexandria database", "space_group": "Fm-3m", "cell": {"a": 8.337}, "sites": [["Ba", "8c", 0.25, 0.25, 0.25], ["Zr", "4a", 0, 0, 0], ["Tc", "4b", 0.5, 0.5, 0.5], ["O", "24e", 0.2545, 0, 0]]}}, "notes_on_the_results": {"notes": ["Through its 12 O, Ba shares faces with 6 Ba, 4 Zr and 4 Tc, and corners with 12 Ba. Through its 6 O, Zr shares faces with 8 Ba, and corners with 6 Tc. Through its 6 O, Tc shares faces with 8 Ba, and corners with 6 Zr.", "Without a U, the gap in r²SCAN of a compound with moments on an open d shell can be several times too narrow."]}, "run_times": {"relaxation_and_ground_state": ["The learned potential PET-MAD, first guess at the structure, which DFT may not use (10 atoms): 13 s on 4 vCPUs (AMD EPYC).", "r²SCAN single point, 9 runs: from 8 s (10 atoms, 5×5×5 k-mesh, light settings) to 30 s (20 atoms, 64 k-points, spin-polarised, light settings) on 4 vCPUs (Intel Xeon), summing to 2.8 min.", "r²SCAN single point (20 atoms, 150 k-points, spin-polarised): 17 s on 16 vCPUs (Intel Xeon).", "r²SCAN relaxation (10 atoms, 5×5×5 k-mesh, spin-polarised, 5 steps): 19 s on 4 vCPUs (Intel Xeon).", "r²SCAN relaxation (20 atoms, 64 k-points, spin-polarised, 4 steps): 14 s on 16 vCPUs (Intel Xeon).", "r²SCAN single point with band energies, 2 runs (20 atoms, 150 k-points, spin-polarised): 18 s (bands at 15 k-points) and 27 s (bands at 67 k-points) on 16 vCPUs (Intel Xeon).", "Together these used 33 vCPU-minutes."]}}